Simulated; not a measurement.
{"formula": "K2CoSe2", "space_group": "Ibam", "property": "electric field gradients and quadrupole couplings", "method": {"name": "r²SCAN+rVV10", "program": "dft", "known_error": "In our tests on 74 crystals, none a known magnet or with a U, 83 quadrupole couplings lay typically 10% from the measured ones, but small ones can be far off, and in four salts with nearly degenerate d orbitals Fe's Mössbauer splittings were mostly 1.6 to 3 times too large."}, "notes": ["The gradients are for atoms at rest. Vzz is the tensor's principal value of largest size. A coupling is the size of eQVzz/h, for the isotope's tabulated quadrupole moment Q (Stone, IAEA, INDC(NDS)-0833, 2021).", "The gradients are those of the magnetic state, whose order, uneven filling of the orbitals or slight distortion can give a site a gradient or an asymmetry that the structure's symmetry forbids. Where it makes a site's atoms differ, the largest is given. An NQR line leaves out the hyperfine field of that order, which would split it.", "The remaining notes are on the crystal's structure and ground state.", "Without a U, the gap in r²SCAN+rVV10 of a compound with moments on an open d shell can be several times too narrow.", "r²SCAN+rVV10 can choose the wrong magnetic order, or give one to a crystal that really has none."], "caution": "Some of these results are doubtful; see the notes after them.", "values": {"sites": {"K": {"Vzz_1e21_V_per_m2": -1.07, "asymmetry": 0.56, "isotope": "39K", "quadrupole_coupling_size_MHz": 1.57, "highest_NQR_line_MHz": 0.823}, "Co": {"Vzz_1e21_V_per_m2": -1.16, "asymmetry": 0.94, "Vzz_axis": "along c", "isotope": "59Co", "quadrupole_coupling_size_MHz": 11.8, "highest_NQR_line_MHz": 2.29}, "Se": {"Vzz_1e21_V_per_m2": -9.38, "asymmetry": 0.13}}}, "structure": {"cell": {"a": 6.852, "b": 13.048, "c": 6.302}, "sites": [["K", "8j", 0.1692, 0.3551, 0], ["Co", "4a", 0, 0, 0.25], ["Se", "8j", 0.1871, 0.1033, 0]], "relaxed_in": "r²SCAN+rVV10", "starting_structure": "a calculated one from the Materials Project"}, "ground_state": {"method": "r²SCAN+rVV10", "program": "dft", "energy_above_hull_meV_per_atom": 0, "magnetic_order": "antiferromagnetic"}, "notes_on_the_results": {"notes": ["By Löwdin's projections, Co's d orbitals hold 7.54 electrons, and dxy + dx²−y² − (dxz + dyz)/2 − dz² is 0.00, with z along the axis of Vzz. These counts move charge from anions to cations, so they compare only between sites with like neighbours, and to about 0.03 electron. A positive imbalance makes Vzz more positive, but uneven p orbitals, which aren't counted, often outweigh it.", "Where the asymmetry is near 1, Vzz's sign and axis say little."]}, "run_times": {"this_property": ["r²SCAN+rVV10 single point with electric field gradients (10 atoms, 128 k-points, spin-polarised): 36 s on 16 vCPUs (AMD EPYC).", "r²SCAN+rVV10 single point (10 atoms, 128 k-points, spin-polarised): 59 s on 16 vCPUs (Intel Xeon).", "Together these used 25 vCPU-minutes."]}}